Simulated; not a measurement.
{"formula": "Bi24O33(AsO4)2", "space_group": "P222", "property": "electric field gradients and quadrupole couplings", "method": {"name": "r²SCAN", "program": "dft", "known_error": "In our tests on 74 crystals, 83 quadrupole couplings of various elements lay typically 10% from the measured ones, and within 25% four times in five, though small ones can be far off."}, "notes": ["The gradients are for atoms at rest. Vzz is the tensor's principal value of largest size. A coupling is the size of eQVzz/h, for the isotope's tabulated quadrupole moment Q (Stone, IAEA, INDC(NDS)-0833, 2021, and for Bi arXiv:2503.19488). A site's number counts its element's sites in the structure's order. The gradients are calculated with harder PAW data than usual, which can change the gradients at elements other than Bi by about a tenth.", "Spin–orbit coupling is left out, which can move the gradients at and beside Bi. In our tests it moved some heavy elements' by next to nothing, and Bi's in Bi₂Se₃ by over half.", "The remaining notes are on the crystal's structure and ground state.", "With spin–orbit coupling a gap in r²SCAN is usually too narrow, so it needn't be nearer the real one than the gap without."], "caution": "Some of these results are doubtful; see the notes after them.", "structure": {"cell": {"a": 10.276, "b": 10.271, "c": 10.32}, "sites": [["Bi", "4u", 0.0292, 0.3195, 0.8237], ["Bi", "4u", 0.1758, 0.0282, 0.6765], ["Bi", "4u", 0.1785, 0.3239, 0.4714], ["Bi", "4u", 0.322, 0.481, 0.1693], ["Bi", "4u", 0.3363, 0.1662, 0.9809], ["Bi", "4u", 0.4734, 0.1786, 0.3217], ["As", "1a", 0, 0, 0], ["As", "1h", 0.5, 0.5, 0.5], ["O", "1b", 0.5, 0, 0], ["O", "4u", 0.0082, 0.2561, 0.3656], ["O", "4u", 0.0937, 0.0948, 0.0977], ["O", "4u", 0.1339, 0.4915, 0.7582], ["O", "4u", 0.2031, 0.2003, 0.7959], ["O", "4u", 0.2448, 0.1353, 0.5074], ["O", "4u", 0.2631, 0.369, 0.0038], ["O", "4u", 0.2992, 0.3001, 0.2985], ["O", "4u", 0.3645, 0.0083, 0.2602], ["O", "4u", 0.4041, 0.403, 0.5934], ["O", "4u", 0.4963, 0.248, 0.8673]], "relaxed_in": "r²SCAN", "starting_structure": "a guess, made by putting other elements into another crystal's structure, and relaxing or resizing it with learned potentials"}, "values": {"sites": {"Bi1": {"Vzz_1e21_V_per_m2": -57.0, "asymmetry": 0.22, "Vzz_axis": "at 33° to its shortest bond (to O)", "isotope": "209Bi", "quadrupole_coupling_size_MHz": 581, "highest_NQR_line_MHz": 96.5}, "Bi2": {"Vzz_1e21_V_per_m2": -59.1, "asymmetry": 0.11, "Vzz_axis": "at 32° to its shortest bond (to O)", "isotope": "209Bi", "quadrupole_coupling_size_MHz": 603, "highest_NQR_line_MHz": 100}, "Bi3": {"Vzz_1e21_V_per_m2": -59.0, "asymmetry": 0.2, "Vzz_axis": "at 31° to its shortest bond (to O)", "isotope": "209Bi", "quadrupole_coupling_size_MHz": 602, "highest_NQR_line_MHz": 100}, "Bi4": {"Vzz_1e21_V_per_m2": -55.3, "asymmetry": 0.7, "Vzz_axis": "at 34° to its shortest bond (to O)", "isotope": "209Bi", "quadrupole_coupling_size_MHz": 564, "highest_NQR_line_MHz": 90.2}, "Bi5": {"Vzz_1e21_V_per_m2": 39.7, "asymmetry": 0.52, "Vzz_axis": "at 83° to its shortest bond (to O)", "isotope": "209Bi", "quadrupole_coupling_size_MHz": 405, "highest_NQR_line_MHz": 66.0}, "Bi6": {"Vzz_1e21_V_per_m2": -54.7, "asymmetry": 0.24, "Vzz_axis": "at 33° to its shortest bond (to O)", "isotope": "209Bi", "quadrupole_coupling_size_MHz": 558, "highest_NQR_line_MHz": 92.6}, "As1": {"Vzz_1e21_V_per_m2": -1.22, "asymmetry": 0.41, "isotope": "75As", "quadrupole_coupling_size_MHz": 9.2, "highest_NQR_line_MHz": 4.73}, "As2": {"Vzz_1e21_V_per_m2": 0.77, "asymmetry": 0.76, "isotope": "75As", "quadrupole_coupling_size_MHz": 5.83, "highest_NQR_line_MHz": 3.18}, "O1": {"Vzz_1e21_V_per_m2": -6.06, "asymmetry": 0.17, "isotope": "17O", "quadrupole_coupling_size_MHz": 3.75, "highest_NQR_line_MHz": 1.12}, "O2": {"Vzz_1e21_V_per_m2": 6.26, "asymmetry": 0.79, "isotope": "17O", "quadrupole_coupling_size_MHz": 3.87, "highest_NQR_line_MHz": 1.06}, "O3": {"Vzz_1e21_V_per_m2": 11.5, "asymmetry": 0.11, "isotope": "17O", "quadrupole_coupling_size_MHz": 7.12, "highest_NQR_line_MHz": 2.13}, "O4": {"Vzz_1e21_V_per_m2": 5.84, "asymmetry": 0.93, "isotope": "17O", "quadrupole_coupling_size_MHz": 3.62, "highest_NQR_line_MHz": 0.967}, "O5": {"Vzz_1e21_V_per_m2": -6.0, "asymmetry": 0.51, "isotope": "17O", "quadrupole_coupling_size_MHz": 3.72, "highest_NQR_line_MHz": 1.06}, "O6": {"Vzz_1e21_V_per_m2": 6.34, "asymmetry": 0.74, "isotope": "17O", "quadrupole_coupling_size_MHz": 3.92, "highest_NQR_line_MHz": 1.08}, "O7": {"Vzz_1e21_V_per_m2": -4.42, "asymmetry": 0.86, "isotope": "17O", "quadrupole_coupling_size_MHz": 2.74, "highest_NQR_line_MHz": 0.74}, "O8": {"Vzz_1e21_V_per_m2": -6.28, "asymmetry": 0.28, "isotope": "17O", "quadrupole_coupling_size_MHz": 3.89, "highest_NQR_line_MHz": 1.15}, "O9": {"Vzz_1e21_V_per_m2": 6.48, "asymmetry": 0.78, "isotope": "17O", "quadrupole_coupling_size_MHz": 4.01, "highest_NQR_line_MHz": 1.1}, "O10": {"Vzz_1e21_V_per_m2": 11.5, "asymmetry": 0.08, "isotope": "17O", "quadrupole_coupling_size_MHz": 7.14, "highest_NQR_line_MHz": 2.14}, "O11": {"Vzz_1e21_V_per_m2": 5.84, "asymmetry": 0.99, "isotope": "17O", "quadrupole_coupling_size_MHz": 3.62, "highest_NQR_line_MHz": 0.958}}}, "ground_state": {"method": "r²SCAN", "program": "dft", "energy_above_hull_meV_per_atom": 3, "magnetic_order": "none"}, "notes_on_the_results": {"notes": ["By Löwdin's projections, Bi1's p orbital along the axis of Vzz holds 0.70 electrons, and the two across it 0.52 each on average; Bi2's p orbital along the axis of Vzz holds 0.70 electrons, and the two across it 0.53 each on average; Bi3's p orbital along the axis of Vzz holds 0.70 electrons, and the two across it 0.52 each on average. These counts move charge from anions to cations, so they compare only between sites with like neighbours, and to about 0.03 electron. In our tests an imbalance of under 0.2 electron followed the gradient poorly.", "Where the asymmetry is near 1, Vzz's sign and axis say little.", "The remaining notes are on the crystal's structure and ground state.", "The ground state's band edges weren't searched for again with spin–orbit coupling, so its gap with that may be too wide.", "Without spin–orbit coupling, a wide gap in r²SCAN of an oxide of Bi is typically within about 10% of the measured edge of absorption."]}, "run_times": {"this_property": ["r²SCAN single point with electric field gradients (67 atoms, 36 k-points, 800 eV cutoff): 5.7 min on 16 vCPUs (Intel Xeon).", "r²SCAN single point (67 atoms, 36 k-points): 2.7 min on 16 vCPUs (Intel Xeon).", "Together these used 2.2 vCPU-hours."]}}